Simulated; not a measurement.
{"formula": "BaSm2Ti3O10", "space_group": "Cmcm", "property": "band gap", "method": {"name": "HSE06, without phonons or spin–orbit coupling", "program": "our DFT code", "known_error": "In our tests on 25 oxides of early transition metals to which it gave 2 to 4 eV, HSE06 missed the measured gap, mostly an edge of absorption, by 0.4 eV on average, and was usually too wide."}, "notes": ["Real 4f levels can lie within the gap, and absorb light below it.", "Coordinates of k are in the reciprocal axes of the conventional cell.", "The remaining notes are on the crystal's structure and ground state.", "Sm is calculated as trivalent, with its 4f electrons held in the core, so their moment and levels are left out. Its PAW file is pslibrary's, regenerated with an added f projector that was set by agreement with VASP.", "Sm's empty 4f level may really lie below the conduction band, and narrow the gap."], "values": {"band_gap_eV": 3.54, "gap_type": "indirect", "valence_top_at": "zone-boundary point k = (0.5, 0.5, 0)", "conduction_bottom_at": "Γ", "least_direct_gap_eV": 3.62, "least_direct_gap_at": "Γ"}, "structure": {"cell": {"a": 3.88, "b": 28.057, "c": 7.603}, "sites": [["Ba", "4c", 0, 0.2565, 0.25], ["Sm", "4c", 0, 0.4273, 0.25], ["Sm", "4c", 0, 0.5805, 0.25], ["Ti", "4a", 0, 0, 0], ["Ti", "8f", 0, 0.1454, 0.5053], ["O", "4b", 0, 0.5, 0], ["O", "4c", 0, 0.1472, 0.25], ["O", "4c", 0, 0.8787, 0.25], ["O", "4c", 0, 0.9812, 0.25], ["O", "8f", 0, 0.0664, 0.0599], ["O", "8f", 0, 0.2068, 0.5481], ["O", "8f", 0, 0.3705, 0.008]], "relaxed_in": "r²SCAN", "starting_structure": "a calculated one from the Materials Project"}, "ground_state": {"method": "r²SCAN", "program": "our DFT code", "energy_above_hull_meV_per_atom": 18, "band_gap_eV": 2.43, "magnetic_order_without_4f_moments": "none"}, "run_times": {"this_property": ["Our DFT code, HSE06 single point with band energies (32 atoms, 36 k-points, bands at 3 k-points): 7.8 min on 16 vCPUs (Intel Xeon)."]}}